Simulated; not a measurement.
{"formula": "CsHoZnTe3", "space_group": "Cmcm", "property": "relaxed structure and ground state", "method": {"name": "vdW-DF3-opt2", "program": "VASP 6.6.1", "in_general": "The crystal is relaxed with density functional theory in VASP, a plane-wave PAW code, using vdW-DF3-opt2, a nonlocal van der Waals functional, with spin. DFT starts from a learned potential's guess (PET-MAD or PET-OMat) where that lies near the starting structure, and from the starting structure too where the guess goes far. A few collinear magnetic orders are tried wherever a moment survives, and the relaxation keeps the starting symmetry unless such an order lowers it. All this is at 0 K, for perfectly ordered crystals, without zero-point energy, spin–orbit coupling or a Hubbard U. VASP gives the energies, forces and stresses, and our own optimiser moves the atoms and the cell, with the stress corrected for the finite cutoff.", "caveats": ["Holding 4f in the core can leave false steps in formation energy against La and Lu, which keep it in the valence. We haven't measured them in vdW-DF3-opt2. A frozen 4f shell overstates the lanthanides' contraction. In our r²SCAN tests against measured cells, insulators' volumes were typically 2% too large with Pr or Nd and 1 to 2% too small with Dy to Tm, against 0.5% too large with Y, La or Lu.", "Spin–orbit coupling, which is left out, may narrow this gap. In our tests on 257 tellurides, pooled over methods from PBE and r²SCAN to hybrids and G₀W₀, it took 0.2 eV off the gap in the median, and up to 0.6.", "Our PAW files hold the 4f electrons of Ho in the core, as those of a trivalent ion, so its 4f moments and levels are left out unless a method treats that shell by name."]}, "notes": ["Ho is calculated as trivalent, with its 4f electrons held in the core, so their moment and levels are left out.", "Holding 4f in the core can leave false steps in formation energy against La and Lu, which keep it in the valence. We haven't measured them in vdW-DF3-opt2. A frozen 4f shell overstates the lanthanides' contraction. In our r²SCAN tests against measured cells, insulators' volumes were typically 2% too large with Pr or Nd and 1 to 2% too small with Dy to Tm, against 0.5% too large with Y, La or Lu."], "structure": {"cell": {"a": 4.358, "b": 16.659, "c": 11.541}, "sites": [["Cs", "4c", 0, 0.2541, 0.25], ["Ho", "4a", 0, 0, 0], ["Zn", "4c", 0, 0.5402, 0.25], ["Te", "4c", 0, 0.9399, 0.25], ["Te", "8f", 0, 0.3761, 0.5547]], "relaxed_in": "vdW-DF3-opt2", "starting_structure": "a measured one from the Crystallography Open Database", "before_relaxation": {"space_group": "Cmcm", "cell": {"a": 4.376, "b": 16.721, "c": 11.582}, "sites": [["Cs", "4c", 0, 0.2555, 0.25], ["Ho", "4a", 0, 0, 0], ["Zn", "4c", 0, 0.5397, 0.25], ["Te", "4c", 0, 0.9411, 0.25], ["Te", "8f", 0, 0.3776, 0.556]]}}, "values": {"volume_Å3_per_atom": 34.91, "density_g_per_cm3": 5.91, "formation_energy_eV_per_atom": -1.1, "band_gap_eV": 1.26, "least_direct_gap_eV": 1.26, "magnetic_order_without_4f_moments": "none"}, "measured": ["Measured at 153 K: a = 4.376 Å, b = 16.721 Å and c = 11.582 Å (Yao et al., Inorganic Chemistry, 2004; COD 4312035). The relaxed volume is 1.1% smaller. In the measured cell, the relaxed fractional coordinates put every atom within 0.03 Å of its measured place."], "notes_on_the_results": {"notes": ["Relaxed CsHoZnTe₃: space group Cmcm, 12 atoms in the primitive cell, 34.91 Å³ per atom, 5.91 g/cm³", "Neighbours: Cs has 8 Te (2 at 3.79, 4 at 3.81 and 2 at 4.06 Å). Ho has 6 Te (2 at 3.05 and 4 at 3.07 Å) [HoTe₆ octahedron]. Zn has 4 Te (2 at 2.65 and 2 at 2.75 Å) [ZnTe₄ tetrahedron, angles 105 to 116°]. Te1 has 2 Zn at 2.75 Å (105° apart), 2 Ho at 3.05 Å and 2 Cs at 3.79 Å. Te2 has 1 Zn at 2.65 Å, 2 Ho at 3.07 Å and 3 Cs (2 at 3.81 and 1 at 4.06 Å). The shortest Ho–Zn distance is 3.68 Å.", "Formation energy: −1.100 eV per atom, from bcc Cs (space group Im-3m), hcp Ho (space group P6_3/mmc), hcp Zn (space group P6_3/mmc) and trigonal Te (space group P3_121).", "Magnetism: no moments survive from a start with parallel spins. Ho's 4f moment is left out, since its 4f electrons are held in the core.", "Band gap (vdW-DF3-opt2): 1.26 eV, direct, at Γ. Spin–orbit coupling, which is left out, may narrow this gap. In our tests on 257 tellurides, pooled over methods from PBE and r²SCAN to hybrids and G₀W₀, it took 0.2 eV off the gap in the median, and up to 0.6."]}, "run_times": {"this_calculation": ["VASP, vdW-DF3-opt2 single point, 2 runs (12 atoms): 54 s (12 k-points, spin-polarised, light settings) and 83 s (81 k-points) on 16 vCPUs (AMD EPYC).", "The learned potential PET-OMat, finite-difference Hessian to precondition DFT's relaxation (12 atoms): 12 s on 4 vCPUs (AMD EPYC).", "VASP, vdW-DF3-opt2 relaxation (12 atoms, 12 k-points, 4 steps): 3.3 min on 16 vCPUs (AMD EPYC).", "VASP, vdW-DF3-opt2 single point with band energies (12 atoms, 24 k-points, bands at 57 k-points): 2.2 min on 16 vCPUs (AMD EPYC).", "Together these used 2.1 vCPU-hours."]}}